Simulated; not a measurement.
{"defect": "Ga in place of Si", "place": "2.4 Å into the amorphous SiO₂ from interface 2, the C face, (000-1), of 4H-SiC under SiO₂", "stack": "SiO₂ on the polar faces of 4H-SiC", "series": ["an impurity on one Si site of amorphous SiO₂ (at atom Si206) in a stack of SiO₂ on the polar faces of 4H-SiC, by its element"], "model": "The clean cell has 282 atoms and is 11.1 × 11.1 Å in the plane. It repeats 15 Å of 4H-SiC and 11 Å of amorphous SiO₂, with no vacuum. In the plane the 4H-SiC has r²SCAN's lattice constant (a = 3.078 Å). The film is one small, fully bonded network of about 2.2 g/cm³, which stands in for the glass. Interface 1 has 11 Si–O bonds to the film, with one C adatom on three Si. Interface 2 has eight C–Si and three C–O bonds to the film. The cell is one of 48 networks that were annealed by switching bonds under a model of springs, with eight H atoms on chosen sorts of site. The learned potential PET-MAD relaxed the lowest, and r²SCAN chose among eight for a low energy, a clean gap, a small field in the channel and a usual density. The cell was aged until 47 anneals and pushes with PET-MAD proposed nothing that r²SCAN put 0.01 eV lower. r²SCAN then relaxed its atoms and its period. A real interface has many local structures, and this is only one.", "method": "Plane-wave PAW DFT in our DFT code, with waves that fade out about a cutoff of 510 eV and end at 561, the one k-point (¼, ¼, ¼) and 0.01 eV of Gaussian smearing. The meta-GGA r²SCAN and the screened hybrid HSE06 each relaxed all the atoms, at a fixed lattice. The learned potential PET-MAD, which knows no charge, relaxed 48 starts near this site and proposed 12 forms. Rough neutral single points, and then the relaxed states' orbitals, suggested which charges could be stable with the Fermi level between about -1.6 and 4.7 eV on HSE06's scale below. No charge past ±4 was tried, nor past ±2 in a cell that differs from the clean one only by an O atom or an added H. r²SCAN relaxed the likeliest forms, and some that were built by rule, with the charge +1, 0 or −1. In each charge that it held, it also relaxed any new form among the lowest two that another learned potential found from those forms and 32 or more distortions. That search had two rounds, whose starts and forms are counted together, repeats included. The second had more and other distortions, and handed up to twice as many forms to r²SCAN. HSE06 relaxed the lowest of them and further starts, with the charge +1, 0 or −1. Each charge's lowest state was then solved again, in every functional, with a free spin and a search for lower electronic states. A charge counts only if it stays at the defect. Its periodic images are removed by this study's own solution of Komsa and Pasquarello's model, with a Gaussian charge and a fitted dipole between layers of calculated permittivity, lined up at the far atoms. As a check, HSE06 relaxed each state again in a cell of twice the area, without that search. A layer's band edges are calculated apart, in the same functional on a k-mesh, and lined up by the potential at its inner atoms. They are the bulk material's, and lack a thin layer's confinement, though a monolayer's are those of the lone sheet. A crystal's have r²SCAN's shift from spin–orbit coupling, which nothing else has, and a glass's lie in the tails of its bands. No energy has vibrations or temperature.", "known_errors": "Against 10 measured levels of dangling bonds at Si and SiC under SiO₂, HSE06 was 0.58 eV off on average (28% of the gap). That failed our check, as it did no better between like cases than predicting no change. On Si its +1/0 levels were on average 0.31 eV too low (28%), and its 0/−1 levels 0.13 eV too high (12%). On SiC those of a C adatom over a second-layer C, which may not be the measured centre, were 2.01 eV too high (62%). On the hollow site, which was tried afterwards, its +1/0 level was 0.43 eV too low (13%), and its 0/−1 level 0.92 eV too high (28%). Against 46 measured levels of main-group defects in bulk crystals, placed in the middle of such stacks' channels, HSE06 gave a value for 43, and was 0.13 eV off on average (7% of the gap). That missed our marks, but beat predicting no change between like cases. Against 24 measured levels of transition metals placed likewise, HSE06 was 0.18 eV off on average (13% of the gap). That passed our check. Against 9 measured levels in insulators, which are less surely assigned, HSE06 gave a value for 7, and was 0.54 eV off on average (8% of the insulator's calculated gap), mostly too low. That missed our marks, but beat predicting no change between like cases. Against 36 measured valence offsets at insulators, HSE06 was 0.73 eV off on average (36% of their size), mostly too low. That missed our marks, but beat predicting no change between like cases. HSE06's isotropic hyperfine couplings were a median of 22% from 9 measured ones. That missed our marks, but beat predicting no change between like cases. This stack's HSE06 barrier for holes from 4H-SiC into amorphous SiO₂, at its (0001) face, is 0.64 eV (23%) under the median of 4 laboratories' measurements, which span 1.1 eV. This stack's HSE06 barrier for electrons from the valence edge of 4H-SiC into amorphous SiO₂, at its (0001) face, is 0.72 eV (12%) under one laboratory's measurement. A 4×4 k-mesh moved r²SCAN's formation energies of seven defects by up to 0.03 eV (about 1%) in a stack on Si that is 12 Å wide, and a Si vacancy's by 0.18 eV (about 5%) in one of 11 Å. The search for forms had one round unless the method says two, and it can miss a lower one, above all in a glass. After one round, a harder search put some charge over 0.1 eV lower in r²SCAN in 18 of 70 random defects, by 0.55 eV on average (19% of those formation energies) and up to 1.3. After two, a third round did so in 8 of 50 others, by 0.47 eV on average (23% of those formation energies) and up to 1.0. A state with fewer than two unpaired electrons had our DFT code's light search for lower electronic states, and its standard one lowered none of 180 such states. In 139 defects, VASP's r²SCAN levels on the same structures differed by 0.02 eV on average (0.8% of the first layer's HSE06 gap).", "notes": ["A cell of twice the area moves HSE06's energy of charge +1 by +0.18 eV, so the values aren't converged to better than that.", "The defect may have further levels in its own layer's wider gap, since a charge whose orbital lies in the bands of 4H-SiC can't be kept on it here.", "In charge −1 it lies 1.1 Å into the amorphous SiO₂ from interface 2, the C face, (000-1), of 4H-SiC under SiO₂.", "At a level outside the gap of 4H-SiC, one of the two charges would in time give its carrier to those bands. It stays at the defect here, since this thin cell's gap is wider or its own atoms hold it."], "conventions": "Edges, levels and orbitals count from each functional's own valence edge of 4H-SiC, where that layer comes nearest to the defect. A formation energy has the Fermi level there, and exchanges atoms with α-Ga and Si. A solid element has its r²SCAN structure, a dense k-mesh, and no spin unless it's Cr, Mn, Fe, Co or Ni. A hybrid's energy for a metal is a doubtful zero, as the program often warned there of an unstable state, and its search lowered Co and Ni by 0.1 to 0.3 eV an atom. Atoms keep their numbers in the clean stack. The near atoms' places count from the defect's centre, with z across the layers. Each is at its periodic image nearest that, so a bond may cross the cell's edge. An IAO charge is an atom's charge in our DFT code's intrinsic atomic orbitals. A distortion includes any shift of whole layers against each other, which so small a cell can exaggerate.", "the_site_in_the_clean_stack_in_HSE06": {"atoms": [{"atom": "Si206", "bonds_angstrom": ["O 1.598", "O 1.605", "O 1.612", "C 1.846"], "bond_angles_degrees": [105.8, 107.1, 109.1, 110.7, 110.8, 113.3], "iao_charge": 1.66}]}, "band_edges_eV": {"HSE06": {"4H-SiC": {"valence": 0.0, "conduction": 3.13}, "amorphous SiO₂": {"valence": -2.26, "conduction": 5.21}}, "HISS": {"4H-SiC": {"valence": 0.0, "conduction": 3.67}, "amorphous SiO₂": {"valence": -2.59, "conduction": 5.96}}, "TASK": {"4H-SiC": {"valence": 0.0, "conduction": 2.96}, "amorphous SiO₂": {"valence": -2.03, "conduction": 6.47}}, "r²SCAN": {"4H-SiC": {"valence": 0.0, "conduction": 2.6}, "amorphous SiO₂": {"valence": -1.83, "conduction": 4.53}}, "G₀W₀ from HSE06, in the bulk crystal, on HSE06's scale, with no like correction to the defect's levels": {"known_error": "G₀W₀'s edges aren't shown to be better than the hybrids'. It has no vertex terms or vibrations, its gap of Si is 1.41 eV, or 26% over the 1.12 measured at room temperature, and a start from r²SCAN made seven crystals' gaps 6 to 15% narrower.", "4H-SiC": {"valence": -0.68, "conduction": 3.01}}}, "lowest held charges as the Fermi level rises through the gap of 4H-SiC": {"HSE06": ["+1", "−1"], "HISS": ["+1", "−1"], "TASK": ["−1"], "r²SCAN": ["−1"]}, "charge_transition_levels": [{"charges": "+1/0", "eV": {"HSE06": 1.44, "HISS": 1.72, "TASK": 0.89, "r²SCAN": 0.88}, "against 4H-SiC": {"in the gap": ["HSE06", "HISS", "TASK", "r²SCAN"]}, "in_HSE06": {"both_charges_can_be_the_lowest": false, "mass_weighted_distortion_angstrom_root_u": 5.8, "from the edges of 4H-SiC, eV": {"over_valence": 1.44, "under_conduction": 1.7}, "from the edges of amorphous SiO₂, eV": {"over_valence": 3.69, "under_conduction": 3.78}, "at the fixed atoms of charge +1": {"vertical_level_eV": 3.32, "relaxation_energy_eV": 1.89}, "at the fixed atoms of charge 0": {"vertical_level_eV": 0.11, "relaxation_energy_eV": 1.33}, "eV in a cell of twice the area": 1.38}}, {"charges": "+1/−1", "eV": {"HSE06": 0.32, "HISS": 0.57, "TASK": -0.29, "r²SCAN": -0.17}, "against 4H-SiC": {"in the gap": ["HSE06", "HISS"], "under the valence edge": ["TASK", "r²SCAN"]}, "in_HSE06": {"both_charges_can_be_the_lowest": true, "mass_weighted_distortion_angstrom_root_u": 10.4, "note": "The two charges differ in their bonds, so the distortion and any relaxation energy include that rebonding, which may have a barrier.", "from the edges of 4H-SiC, eV": {"over_valence": 0.32, "under_conduction": 2.82}, "from the edges of amorphous SiO₂, eV": {"over_valence": 2.57, "under_conduction": 4.9}, "eV in a cell of twice the area": 0.2}}, {"charges": "0/−1", "eV": {"HSE06": -0.8, "HISS": -0.57, "TASK": -1.47, "r²SCAN": -1.22}, "against 4H-SiC": {"under the valence edge": ["HSE06", "HISS", "TASK", "r²SCAN"]}, "in_HSE06": {"both_charges_can_be_the_lowest": false, "mass_weighted_distortion_angstrom_root_u": 13.0, "note": "The two charges differ in their bonds, so the distortion and any relaxation energy include that rebonding, which may have a barrier.", "from the edges of 4H-SiC, eV": {"over_valence": -0.8, "under_conduction": 3.94}, "from the edges of amorphous SiO₂, eV": {"over_valence": 1.45, "under_conduction": 6.02}, "at the fixed atoms of charge 0": {"vertical_level_eV": 3.59, "relaxation_energy_eV": 4.4}, "eV in a cell of twice the area": -0.97}}], "U = E(q+1) + E(q−1) − 2E(q), in eV, by q": {"0": {"HSE06": -2.24, "HISS": -2.29, "TASK": -2.36, "r²SCAN": -2.1}}, "charge_states": [{"charge": "+1", "formation_energy_eV": {"HSE06": 4.75, "HISS": 4.7, "r²SCAN": 5.25}, "in_HSE06": {"net_spin_moment_mu_B": 0, "atoms": [{"atom": "Ga283", "bonds_angstrom": {"O251": 1.702, "O266": 1.704, "O237": 1.861}, "bond_angles_degrees": [99.3, 115.2, 143.0], "iao_charge": 1.27}], "new_bonds_angstrom": {"C11–O237": 1.56, "O237–Ga283": 1.86, "O251–Ga283": 1.7, "O266–Ga283": 1.7}, "largest_move_of_a_host_atom_angstrom": {"within 5 Å": 1.11, "beyond": 0.54}, "localised_orbitals": [{"eV": 2.95, "spin": "both", "filling": 0.0, "share_on_the_near_atoms": 0.77, "largest_shares": {"Ga283": 0.28, "C11": 0.1, "O237": 0.09, "O266": 0.08}}], "included_correction_for_periodic_images_eV": 0.14, "near_atoms_angstrom": {"Ga283": [-0.2, 0.25, 0.57], "O251": [-1.79, -0.32, 0.38], "O266": [0.78, 1.64, 0.42], "O237": [0.46, -1.05, 1.73], "Si213": [2.25, 1.92, 1.1], "C11": [0.08, -0.55, 3.16], "Si209": [0.81, -2.75, 1.44], "O252": [2.85, -0.82, -1.35], "O273": [-0.34, -3.23, 0.43], "Si198": [-3.12, 0.11, 1.2], "O243": [-1.73, -2.5, -1.61], "H187": [-0.95, 2.62, 2.02], "O263": [3.3, 1.22, 0.14], "O239": [0.91, -0.9, -3.43], "O228": [2.31, -2.83, 0.86], "O246": [-3.35, 1.64, 0.71], "H186": [2.97, -1.1, 2.14]}}, "change of HSE06's formation energy in a cell of twice the area, eV": 0.18, "higher_forms_without_the_electronic_search": {"r²SCAN": [{"eV_higher": 0.18, "net_spin_moment_mu_B": 0, "new_bonds_angstrom": {"O237–Ga283": 1.77, "O251–Ga283": 1.71, "O266–Ga283": 1.73}}]}}, {"charge": "0", "formation_energy_eV": {"HSE06": 6.18, "HISS": 6.42, "r²SCAN": 6.12}, "in_HSE06": {"net_spin_moment_mu_B": 1, "atoms": [{"atom": "Ga283", "bonds_angstrom": {"O251": 1.78, "O266": 1.812, "O237": 2.074}, "bond_angles_degrees": [83.8, 94.5, 110.2], "iao_charge": 0.79}], "new_bonds_angstrom": {"C11–O237": 1.52, "O237–Ga283": 2.07, "O251–Ga283": 1.78, "O266–Ga283": 1.81}, "largest_move_of_a_host_atom_angstrom": {"within 5 Å": 1.12, "beyond": 0.49}, "hirshfeld_spins": {"Ga283": 0.64}, "hyperfine_couplings_MHz": [{"atom": "Ga283", "isotope": "Ga-69", "isotropic": 4824.3, "principal_values": [4722.8, 4731.1, 5019.1]}, {"atom": "O251", "isotope": "O-17", "isotropic": -92.2, "principal_values": [-108.3, -84.5, -83.9]}, {"atom": "O266", "isotope": "O-17", "isotropic": -58.1, "principal_values": [-88.2, -43.3, -42.9]}, {"atom": "O237", "isotope": "O-17", "isotropic": -73.6, "principal_values": [-80.4, -70.5, -69.9]}], "localised_orbitals": [{"eV": 0.66, "spin": "up", "filling": 1.0, "share_on_the_near_atoms": 0.94, "largest_shares": {"Ga283": 0.58, "O266": 0.1}}, {"eV": 3.12, "spin": "down", "filling": 0.0, "share_on_the_near_atoms": 0.89, "largest_shares": {"Ga283": 0.54}}], "included_correction_for_periodic_images_eV": 0.0, "near_atoms_angstrom": {"Ga283": [0.0, 0.0, 0.0], "O251": [-1.69, -0.23, 0.52], "O266": [0.64, 1.58, 0.63], "O237": [0.44, -1.05, 1.73], "Si213": [2.13, 1.89, 1.11], "Si209": [0.79, -2.7, 1.45], "C11": [0.07, -0.55, 3.12], "Si198": [-3.05, 0.11, 1.2], "O273": [-0.34, -3.26, 0.45], "O252": [2.93, -0.87, -1.37], "H187": [-0.92, 2.56, 2.03], "O263": [3.2, 1.18, 0.15], "O243": [-1.76, -2.49, -1.59], "O239": [0.93, -0.9, -3.45], "O228": [2.3, -2.84, 0.87], "H186": [2.96, -1.1, 2.15], "O246": [-3.42, 1.62, 0.7]}}, "change of HSE06's formation energy in a cell of twice the area, eV": 0.12}, {"charge": "−1", "formation_energy_eV": {"HSE06": 5.38, "HISS": 5.84, "r²SCAN": 4.9}, "in_HSE06": {"net_spin_moment_mu_B": 0, "atoms": [{"atom": "Ga283", "bonds_angstrom": {"O251": 1.78, "O237": 1.788, "O266": 1.806, "C11": 1.993}, "bond_angles_degrees": [103.6, 106.7, 109.3, 109.8, 112.1, 115.0], "iao_charge": 1.02}], "new_bonds_angstrom": {"C11–Ga283": 1.99, "O237–Ga283": 1.79, "O251–Ga283": 1.78, "O266–Ga283": 1.81}, "largest_move_of_a_host_atom_angstrom": {"within 5 Å": 0.33, "beyond": 0.13}, "included_correction_for_periodic_images_eV": 0.14, "near_atoms_angstrom": {"Ga283": [-0.07, -0.12, 1.26], "O266": [0.63, 1.43, 0.66], "O251": [-1.7, -0.34, 0.57], "O237": [1.01, -1.42, 0.67], "Si213": [2.1, 1.8, 1.12], "C11": [-0.05, -0.35, 3.24], "Si209": [0.91, -2.92, 1.16], "Si198": [-3.05, 0.09, 1.26], "O263": [3.22, 1.11, 0.19], "O252": [2.99, -0.91, -1.41], "H187": [-0.98, 2.55, 2.08], "O243": [-1.77, -2.58, -1.56], "O273": [-0.4, -3.61, 0.48], "O239": [0.94, -0.89, -3.44], "H186": [2.87, -1.08, 2.12], "O246": [-3.39, 1.6, 0.74], "O228": [2.36, -3.47, 0.7]}}, "change of HSE06's formation energy in a cell of twice the area, eV": -0.05, "higher_forms_without_the_electronic_search": {"r²SCAN": [{"eV_higher": 3.32, "net_spin_moment_mu_B": 0, "new_bonds_angstrom": {"C11–O237": 1.5, "O251–Ga283": 1.92, "O266–Ga283": 1.94}}]}}], "to_add_to_HSE06's_formation_energies_eV": {"with Si from amorphous SiO₂ that is in equilibrium with the element O": -8.58}, "agreement_of_the_functionals": {"formation_energies_of_one_sign": "3 of 3"}, "run_times": ["r²SCAN relaxation in our DFT code (282 atoms): 48 s on 16 vCPUs (AMD EPYC).", "search of the defect's forms with the learned potential PET-MAD, 2 runs (282 atoms): 331 to 463 s each on 16 vCPUs (AMD EPYC).", "r²SCAN single point with a search for lower states in our DFT code (282 atoms): 100 s on 16 vCPUs (AMD EPYC).", "r²SCAN rough single points on the proposed forms in our DFT code, 2 runs (282 atoms): 57 to 109 s each on 16 vCPUs (AMD EPYC 9755).", "r²SCAN relaxation in our DFT code, 13 runs (282 atoms): 11 to 23 s each on one H100.", "relaxations with a learned potential, and not DFT, 6 runs (282 atoms): 8 to 17 s each on one shared H100.", "r²SCAN single point with a search for lower states in our DFT code, 3 runs (282 atoms): 14 to 17 s each on one H100.", "HSE06 relaxation in our DFT code (282 atoms): 221 s on 16 vCPUs (AMD EPYC).", "HSE06 single point with a search for lower states in our DFT code (282 atoms): 29 s on one H200.", "HSE06 relaxation in our DFT code, 8 runs (282 to 564 atoms): 14 to 63 s each on one H100.", "HSE06 single point with a search for lower states in our DFT code, 6 runs (282 atoms): 31 to 94 s each on one H100.", "HISS single point with a search for lower states in our DFT code, 3 runs (282 atoms): 49 to 51 s each on one H100.", "HISS single point with a search for lower states in our DFT code (282 atoms): 53 s on one H200.", "TASK single point with a search for lower states in our DFT code, 3 runs (282 atoms): 10 to 18 s each on one H100.", "TASK single point with a search for lower states in our DFT code (282 atoms): 84 s on 16 vCPUs (AMD EPYC).", "HSE06 relaxation in our DFT code (564 atoms): 32 s on one H200."]}